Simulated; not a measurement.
{"formula": "RbLiMg(BH4)4", "space_group": "Aea2", "property": "relaxed structure and formation energy", "method": {"name": "r²SCAN", "program": "dft", "known_error": "On compounds other than oxides and halides in our tests, it missed measured formation enthalpies by 0.06 eV per atom and volumes by 1.6% on average. Its competing phases and elements may have used any of our builds. Put on one zero, their energies agreed within 0.13 meV per atom in nine of ten, but about one magnetic run in fifty ended in another state."}, "notes": ["The hull is built from a list of measured and predicted phases of these elements, in the same method. Most of those were relaxed by a learned potential and then loosely by DFT, which in a few left the potential's cell as it was.", "The formation energy leaves out zero-point energy, which matters with so much hydrogen.", "A label such as B1 counts that element's sites, in the structure's order.", "The gap in r²SCAN is typically 20 to 30% too narrow, by our tests."], "structure": {"cell": {"a": 8.124, "b": 9.374, "c": 12.34}, "sites": [["Rb", "4a", 0, 0, 0.0033], ["Li", "4a", 0, 0, 0.3602], ["Mg", "4a", 0, 0, 0.6449], ["B", "8b", 0.1064, 0.1669, 0.5088], ["B", "8b", 0.2444, 0.4976, 0.2565], ["H", "8b", 0.019, 0.1971, 0.5872], ["H", "8b", 0.0248, 0.1887, 0.4278], ["H", "8b", 0.1369, 0.5679, 0.7292], ["H", "8b", 0.1481, 0.0412, 0.5118], ["H", "8b", 0.2148, 0.4099, 0.1851], ["H", "8b", 0.1309, 0.0822, 0.7714], ["H", "8b", 0.2281, 0.2403, 0.5118], ["H", "8b", 0.2653, 0.4292, 0.3387]], "relaxed_in": "r²SCAN", "before_relaxation": {"source": "a calculated one from the Materials Project", "space_group": "Aea2", "cell": {"a": 8.254, "b": 9.521, "c": 12.477}, "sites": [["Rb", "4a", 0, 0, 0], ["Li", "4a", 0, 0, 0.3577], ["Mg", "4a", 0, 0, 0.6451], ["B", "8b", 0.1048, 0.1621, 0.5083], ["B", "8b", 0.2341, 0.4664, 0.2584], ["H", "8b", 0.0159, 0.1937, 0.5844], ["H", "8b", 0.0262, 0.1821, 0.4266], ["H", "8b", 0.135, 0.4683, 0.7129], ["H", "8b", 0.1474, 0.0378, 0.5135], ["H", "8b", 0.1549, 0.3678, 0.2216], ["H", "8b", 0.1691, 0.0822, 0.7467], ["H", "8b", 0.2247, 0.2356, 0.5124], ["H", "8b", 0.2492, 0.4439, 0.3539]]}}, "values": {"formation_energy_eV_per_atom": -0.344, "energy_above_hull_meV_per_atom": 0, "cohesive_energy_eV_per_atom": 3.22, "band_gap_eV": 6.96, "gap_is_direct": false, "least_direct_gap_eV": 7.02, "density_g_per_cm3": 1.24, "volume_Å3_per_atom": 10.21, "magnetic_order": "none", "dimensions_of_bonding": 3, "is_polar": true, "nearest_neighbours_Å": {"B–H": 1.2, "Li–H": 1.97, "Mg–H": 1.99, "Rb–H": 2.89}, "neighbours": {"Rb": "18 H at 2.89 to 3.33 Å", "Li": "8 H at 1.97 to 2.26 Å", "Mg": "8 H at 1.99 to 2.07 Å", "B1 and B2": "4 H at 1.20 to 1.23 Å", "H1, H5 and H6": "1 B at 1.23 Å, 1 Mg at 1.99 to 2.04 Å and 1 Rb at 3.03 to 3.33 Å", "H2, H3 and H8": "1 B at 1.21 to 1.22 Å, 1 Li at 1.97 to 2.06 Å and 1 Rb at 3.03 to 3.07 Å", "H4": "1 B at 1.23 Å, 1 Mg at 2.07 Å, 1 Li at 2.26 Å and 1 Rb at 2.89 Å", "H7": "1 B at 1.20 Å and 2 Rb at 3.06 and 3.16 Å"}, "shortest_distances_of_other_pairs_Å": {"Li–B": 2.44, "Rb–B": 3.24, "Li–Mg": 3.51}, "lowest_mixture_of_other_formulas": [{"formula": "RbLi(BH4)2", "space_group": "Pnma", "share_of_atoms": 0.522, "formation_energy_eV_per_atom": -0.419, "structure_is_by_analogy": true}, {"formula": "Mg(BH4)2", "space_group": "I-4m2", "share_of_atoms": 0.478, "formation_energy_eV_per_atom": -0.252, "structure_is_from": "the Materials Project"}], "energy_above_that_mixture_meV_per_atom": -5}, "notes_on_the_results": {"notes": ["DFT reaches this structure both by itself and after a learned potential has taken the relaxation's first steps. No distortion of lower symmetry was looked for, except any that an order of spins or orbitals brings, so the crystal may be unstable against one.", "Through its 8 H, Li shares edges with 1 Mg and 4 B. Through its 8 H, Mg shares edges with 1 Li and 4 B. Through its 4 H, each B shares edges with 1 Li and 1 Mg. That count leaves out Rb.", "The formation energy is relative to bcc Rb, bcc Li, hcp Mg, α-rhombohedral B and H₂ molecules.", "Another structure of this formula, one from the Materials Project in space group Aea2 too, is level with the crystal, and has nearly the same volume.", "No moments survive from a start with parallel spins.", "The band gap is indirect, from Γ to the zone-boundary point k = (0, 0, 1). The least direct gap lies at the zone-boundary point k = (0, 0, 1). Here k is in the reciprocal axes of the conventional cell."]}, "run_times": {"relaxation_and_ground_state": ["The learned potential PET-MAD, first guess at the structure, which DFT may not use (46 atoms): 20 s on 4 vCPUs (Intel Xeon).", "r²SCAN single point, 3 runs (46 atoms): from 14 s to 15 s (both of those: 3×3×3 k-mesh, spin-polarised) on 16 vCPUs (Intel Xeon), summing to 43 s.", "r²SCAN relaxation, 2 runs (46 atoms): 15 s (3×3×3 k-mesh, 6 steps) and 21 s (16 k-points, 8 steps) on 16 vCPUs (Intel Xeon).", "r²SCAN single point with band energies, 2 runs (46 atoms, 3×3×3 k-mesh): 13 s (bands at 33 k-points) and 16 s (bands at 8 k-points) on 16 vCPUs (Intel Xeon).", "Together these used 30 vCPU-minutes."]}}